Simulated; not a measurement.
{"formula": "ZrC", "space_group": "Fm-3m", "property": "sound speeds, the Debye temperature, and rough estimates of the thermal conductivity", "method": {"name": "Christoffel's equation for sound, starting from the crystal as relaxed in OFR2", "program": "VASP 6.6.1", "run_in": "OFR2", "by_quantity": ["Debye temperature, longitudinal speed of sound, transverse speed of sound: OFR2, from the elastic constants"], "in_general": "The elastic constants, from strained cells in the ground state's own method, give the speeds and the Debye temperature. Cahill's model gives the conductivity of a glass, and Slack's formula a rough one for the crystal, with no scattering calculated and the anharmonicity guessed from Poisson's ratio. In our test on 51 measured crystals, with r²SCAN's elastic constants, Slack's was typically off by a factor of 2.6, either way. The ground state's own program gives the stresses. Our own scripts fit the elastic constants to them, and apply the published formulas."}, "values": {"longitudinal_sound_speed_of_a_polycrystal_in_km/s": 8.35, "shear_sound_speed_of_a_polycrystal_in_km/s": 5.11, "Debye_mean_of_the_sound_speeds_in_km/s": 5.63, "highest_sound_speed_in_any_direction_in_km/s": 8.61, "lowest_sound_speed_in_any_direction_in_km/s": 4.91, "acoustic_impedance_of_a_polycrystal_in_MRayl": 55.2, "Debye_temperature_from_the_elastic_constants_in_K": 714, "least_lattice_thermal_conductivity_at_300_K_by_Cahill's_model_in_W/(m_K)": 1.39, "lattice_thermal_conductivity_at_300_K_by_Slack's_formula_in_W/(m_K)": null}, "structure": {"cell": {"a": 4.7}, "sites": [["Zr", "4a", 0, 0, 0], ["C", "4b", 0.5, 0.5, 0.5]], "relaxed_in": "OFR2", "starting_structure": "a measured one from the Crystallography Open Database"}, "notes_on_the_results": {"notes": ["Sound, from the elastic constants by VASP's OFR2: in a polycrystal 8.35 km/s lengthwise and 5.11 in shear, from a bulk modulus of 231 GPa, a shear modulus of 172 GPa and a density of 6.60 g/cm³. Its acoustic impedance is 55.2 MRayl.", "The three waves' speeds in km/s are 8.61, 4.91 and 4.91 along a. Over all directions they range from 4.91 to 8.61.", "Debye temperature: 714 K, from a mean speed of 5.63 km/s, which is over the single crystal's directions and weights the slowest waves most.", "Cahill's model gives 1.39 W/(m K) at 300 K for the conductivity that its lattice would have as a glass, which is roughly the least that it could have.", "In OFR2 it is a metal, whose electrons carry and scatter heat, so Slack's estimate is left out."]}, "run_times": {"this_calculation": ["The learned potential PET-OMat, finite-difference Hessian to precondition DFT's relaxation, 2 runs (2 atoms): 1 s each on 4 vCPUs (AMD EPYC).", "VASP, OFR2 relaxation in a fixed cell for the elastic constants, 2 runs (2 atoms, 25×25×25 k-mesh, 1 step): 15 min each on 16 vCPUs.", "Together these used 8.0 vCPU-hours."]}}